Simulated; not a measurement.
{"series": "cymene* + O* → cyclo[C(C(CH3)2)CHCHC(CH3)CHCH]* + OH* (cymene is p-cymene, C10H14), on the clean faces of conductors", "what_changes": "the face", "about": "These values are gathered from the members' own records, and the series may have further members that aren't given here. A pair of members is compared in the methods that have both. The methods disagree on it if two put it in opposite orders, each by more than any stated margin, and it's otherwise too close to tell if one is within that margin. Signs are counted likewise. A percentage is null where the mean size is within the margin. Agreement between methods doesn't show that they're right.", "quantities": [{"quantity": "the reaction's energy, in eV", "methods_and_checks": ["Plane-wave PAW DFT. rev-vdW-DF2 made the structures and vibrations, from starts that learned potentials proposed, and r²SCAN+rVV10, optB88-vdW and RPBE are single points on those structures. optB88-vdW is close kin to rev-vdW-DF2, so their agreement shows little, and RPBE has no dispersion, so it binds large fragments too weakly. A star marks what is adsorbed. Each fragment is alone in its cell on a clean face, where a film that grows is crowded and rough. Energies are electronic, with no zero-point energy unless they say so. Against 9 binding energies of H, O and small molecules on Ru, Rh and Ir, derived from measurements, the mean absolute error was 0.33 eV (29% of the mean size) in rev-vdW-DF2, 0.49 (43%) in r²SCAN+rVV10, 0.33 (29%) in optB88-vdW and 0.29 (25%) in RPBE. In rev-vdW-DF2, all of them were too strong. RPBE's error is mostly that of NH₃ and two alkanes, which it binds too weakly or not at all. In rev-vdW-DF2, 7 differences between them of over 0.2 eV (0.61 on average) were 25% off, and 100% had the right sign. So rev-vdW-DF2 missed our pass mark (0.2 eV and 25%, with differences under 50% off and 85% right in sign). Trends between faces are barely tested. No measured case had a halogen, a precursor or a large ligand, or was on Mo or a compound."], "members": [{"member": "Ru(0001)", "rev-vdW-DF2": 0.08, "r²SCAN+rVV10": 0.08, "optB88-vdW": 0.12, "RPBE": 0.28}, {"member": "Ru(10-11)", "rev-vdW-DF2": 0.03, "r²SCAN+rVV10": -0.03, "optB88-vdW": 0.05, "RPBE": 0.33}], "agreement": {"margin": 0.05, "all methods but RPBE": {"on_each_member's_sign": {"agree": 1, "disagree": 0, "too_close_to_tell": 1}, "on_each_pair's_order": {"agree": 0, "disagree": 0, "too_close_to_tell": 1}}, "all methods": {"on_each_member's_sign": {"agree": 1, "disagree": 0, "too_close_to_tell": 1}, "on_each_pair's_order": {"agree": 0, "disagree": 0, "too_close_to_tell": 1}}, "r²SCAN+rVV10 against rev-vdW-DF2": {"on_each_member's_sign": {"agree": 1, "disagree": 0, "too_close_to_tell": 1}, "on_each_pair's_order": {"agree": 0, "disagree": 0, "too_close_to_tell": 1}, "mean_difference": -0.03, "mean_absolute_difference_as_percent_of_the_mean_size": 54.5, "mean_absolute_difference_in_changes_between_members_as_percent_of_their_mean_size": null}, "optB88-vdW against rev-vdW-DF2": {"on_each_member's_sign": {"agree": 1, "disagree": 0, "too_close_to_tell": 1}, "on_each_pair's_order": {"agree": 0, "disagree": 0, "too_close_to_tell": 1}, "mean_difference": 0.03, "mean_absolute_difference_as_percent_of_the_mean_size": 54.5, "mean_absolute_difference_in_changes_between_members_as_percent_of_their_mean_size": null}, "RPBE against rev-vdW-DF2": {"on_each_member's_sign": {"agree": 1, "disagree": 0, "too_close_to_tell": 1}, "on_each_pair's_order": {"agree": 0, "disagree": 0, "too_close_to_tell": 1}, "mean_difference": 0.25, "mean_absolute_difference_as_percent_of_the_mean_size": 454.5, "mean_absolute_difference_in_changes_between_members_as_percent_of_their_mean_size": null}}}, {"quantity": "the barrier, as the rise from the reactants to the highest of them, the top and the products, in eV", "methods_and_checks": ["Plane-wave PAW DFT. rev-vdW-DF2 made the structures and vibrations, from starts that learned potentials proposed, and r²SCAN+rVV10, optB88-vdW and RPBE are single points on those structures. optB88-vdW is close kin to rev-vdW-DF2, so their agreement shows little, and RPBE has no dispersion, so it binds large fragments too weakly. A star marks what is adsorbed. Each fragment is alone in its cell on a clean face, where a film that grows is crowded and rough. Energies are electronic, with no zero-point energy unless they say so. Against 15 barriers of small molecules on Ru, Rh, Ir and NiAl, derived from measurements (three are those of functionals that match molecular beams, one of them RPBE), the mean absolute error was 0.41 eV (46% of the mean size) in rev-vdW-DF2, 0.50 (55%) in r²SCAN+rVV10, 0.35 (39%) in optB88-vdW and 0.16 (18%) in RPBE. On average rev-vdW-DF2 put the 7 from the gas 0.56 eV (77%) too low, the 5 splittings on the surface 0.29 eV (31%) too low and the 3 recombinations 0.28 eV (22%) too high. In rev-vdW-DF2, 29 differences between them of over 0.2 eV (0.87 on average) were 58% off, and 86% had the right sign. So rev-vdW-DF2 missed our pass mark (0.2 eV and 25%, with differences under 50% off and 85% right in sign). RPBE met it. Trends between faces are barely tested. No measured case had a halogen, a precursor or a large ligand, or was on Mo or a silicide."], "members": [{"member": "Ru(0001)", "rev-vdW-DF2": 1.41, "r²SCAN+rVV10": 1.58, "optB88-vdW": 1.37, "RPBE": 1.22}, {"member": "Ru(10-11)", "rev-vdW-DF2": 1.28, "r²SCAN+rVV10": 1.38, "optB88-vdW": 1.25, "RPBE": 1.22}], "agreement": {"margin": 0.05, "all methods but RPBE": {"on_each_member's_sign": {"agree": 2, "disagree": 0}, "on_each_pair's_order": {"agree": 1, "disagree": 0}}, "all methods": {"on_each_member's_sign": {"agree": 2, "disagree": 0}, "on_each_pair's_order": {"agree": 0, "disagree": 0, "too_close_to_tell": 1}}, "r²SCAN+rVV10 against rev-vdW-DF2": {"on_each_member's_sign": {"agree": 2, "disagree": 0}, "on_each_pair's_order": {"agree": 1, "disagree": 0}, "mean_difference": 0.135, "mean_absolute_difference_as_percent_of_the_mean_size": 10.0, "mean_absolute_difference_in_changes_between_members_as_percent_of_their_mean_size": 53.8}, "optB88-vdW against rev-vdW-DF2": {"on_each_member's_sign": {"agree": 2, "disagree": 0}, "on_each_pair's_order": {"agree": 1, "disagree": 0}, "mean_difference": -0.035, "mean_absolute_difference_as_percent_of_the_mean_size": 2.6, "mean_absolute_difference_in_changes_between_members_as_percent_of_their_mean_size": 7.7}, "RPBE against rev-vdW-DF2": {"on_each_member's_sign": {"agree": 2, "disagree": 0}, "on_each_pair's_order": {"agree": 0, "disagree": 0, "too_close_to_tell": 1}, "mean_difference": -0.125, "mean_absolute_difference_as_percent_of_the_mean_size": 9.3, "mean_absolute_difference_in_changes_between_members_as_percent_of_their_mean_size": 100.0}}}]}